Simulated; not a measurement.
{"property": "formation energy and charge levels of a defect in a 2D semiconductor or insulator", "host": "monolayer MoSe₂ (2H)", "formula": "MoSe2", "defect": "Co on a site of Mo", "symbol": "Co_Mo", "series": ["Atoms on a site of Mo, in monolayer MoSe₂, with what is put in changing", "Monolayers with Co on the site of a cation, with the host changing"], "method": "Plane-wave PAW DFT in our DFT code, on a free-standing monolayer that repeats only in its plane, with no symmetry and no vibrations. r²SCAN+rVV10 made 98 rough relaxations in a cell of 48 sites at one k-point, from different sites, remade bonds, random moves and net spins, and from the lowest neutral shapes among 120 relaxations in the learned potential PET-MAD and in another. r²SCAN+rVV10 relaxed the lowest few at each charge in the main cell of 108 sites at Γ, and HSE06, which has no dispersion here, relaxed the lowest few of those, and each charge's shape at the next. r²SCAN+rVV10 also tried HSE06's lowest. rev-vdW-DF2 relaxed only r²SCAN+rVV10's lowest, or failing that HSE06's. Each of these three functionals has its own lattice, which is held. Forces were brought under 0.025 eV/Å. The charges from −2 to +2 were tried. The screened hybrid is a single point on HSE06's structure. It is r²SCAN with a share of exact exchange that follows the sheet's calculated screening, from 6% at short range to 100% at long range. Spin–orbit coupling is only in the values that name it, which are single points with any moment along the normal. Each listed charge's lowest state in the main cell was tested by our DFT code's search for lower electronic states. A charged cell is corrected to a lone defect by our own form of the dielectric-slab correction (after Komsa and others, Phys. Rev. X 4, 031044), with r²SCAN+rVV10's static polarisabilities and the far atoms' potentials.", "lab_check_and_known_error": "This kind missed its lab check for levels, sites and ionisation energies, and passed it for the type of doping. The levels were measured by tunnelling in Mo and W dichalcogenides on substrates, while these sheets are free, and are themselves uncertain by 0.1 to 0.35 eV. With spin–orbit shifts added, HSE06's one-electron levels missed 21 measured depths by 0.30 eV on average (14% of the gap, against a mark of 10%), mostly by being shallower, and ordered 87% of clearly different pairs rightly. Its charge transition levels missed 12 by 0.29 eV (15%), the screened hybrid's by 0.27 (14%), and both ordered only 55% rightly. HSE06 had the measured type of doping in 24 of 26 cases, and the site, shape or spin in 10 of 14, some of them measured on thicker crystals, and two hosts' ionisation energies missed by 3% on average. Before doubtful measurements were set aside those were 25 of 29, 10 of 15 and, for three hosts, 6%. No formation energy was checked against a measurement. In r²SCAN+rVV10, and mostly in Mo and W dichalcogenides, a cell about twice as large moved formation energies and levels by 0.02 eV on average (under 1% of the mean energy or gap), though a shallow carrier's can move by 0.2. In that functional VASP repeated 49 formation energies to 0.02 eV on average (0.7% of their mean size), and 99 levels to under 0.01 eV (0.3% of the gap). In 59 cases from across this kind, a search with three times the starts found an HSE06 state that was over 0.1 eV lower (4% of a typical gap) at 10 of 195 charges, by up to 0.85 eV, though at none in a Mo or W dichalcogenide.", "definitions": "A defect counts as named while its guests stay near their sites and no other atom leaves its own by most of a bond. Other defects of the same atoms, such as swaps, weren't searched in full. Charge transition levels are thermodynamic, between the lowest shapes and spins found at each charge, and include the weakly screened energy of charging a sheet in vacuum. Of the band gaps, only the screened hybrid's and G₀W₀'s have that energy too, so a level just beyond another method's edge (a negative depth) can be inside a free sheet's gap. The screened hybrid's depths can be a few tenths of an eV too large, as its gap is mostly wider than G₀W₀'s and lacks spin–orbit coupling. A substrate or a dielectric would narrow the gap, and make donors and acceptors shallower. A carrier spreads over the cell if its mean weight on the outer half of the atoms is over 60% of that on all. A charge that is only such a carrier isn't counted, and a method that doesn't hold a charge has no value for its levels. A defect that is positive at mid-gap acts as a donor, and one that is negative as an acceptor, while a neutral one may still be a deep trap. There two charges are given where a level lies within 0.1 eV, and a neutral defect's spread carrier counts as given up. The screening length is 2π times the in-plane polarisability. One-electron levels are Kohn–Sham eigenvalues above that method's valence band, aligned by the far atoms with no charge correction. They're among the ten bands on either side of the last filled one, less those that spread over the cell. Without spin or spin–orbit coupling each holds two electrons. HSE06's solid reservoirs have r²SCAN+rVV10's cells, which are scaled to its own minimum unless they hold layers, chains or molecules. In a limit that is rich in one of the host's elements, the monolayer sets the other's, and no further compound is considered. A method in which the monolayer is unstable against its elements has no such limits. Heights count from the bent sheet, and nearest atoms are in Å from the defect's middle, with z along the normal. Moments are Hirshfeld's. A small v is a vacancy.", "notes": ["The functionals differ over magnetic metals, and HSE06 suits them least, so formation energies from metallic Co are less sure, though the levels don't rest on that. In HSE06, r²SCAN+rVV10 and rev-vdW-DF2 that metal has 2.0, 1.7 and 1.6 μB, and a cohesion of 3.2, 4.9 and 5.2 eV an atom.", "Co_Mo(+2) ended with other moments in the screened hybrid than it started with.", "Co_Mo(+1) is counted, in r²SCAN+rVV10 and the runs that start from it, with a net spin of 2 μB.", "Co_Mo(+1) has another spin within 0.05 eV in HSE06, so its spin is undecided.", "Co_Mo(+1) has opposed moments in HSE06, which favours them, so it may be a broken-symmetry stand-in for the true spin state. Its largest moment is 1.3 μB there, and 0.5 in r²SCAN+rVV10.", "Co_Mo(+1) ended with other moments in the screened hybrid than it started with.", "Co_Mo(0) has opposed moments in HSE06, which favours them, so it may be a broken-symmetry stand-in for the true spin state. Its largest moment is 2.4 μB there, and 1.0 in r²SCAN+rVV10.", "Co_Mo(0) has its Co 0.00 Å from the site in r²SCAN+rVV10, from which rev-vdW-DF2 starts, against HSE06's 0.14.", "Co_Mo(-1) has opposed moments in HSE06, which favours them, so it may be a broken-symmetry stand-in for the true spin state. Its largest moment is 2.5 μB there, and 1.8 in r²SCAN+rVV10."], "host_values": {"lattice_constants_Å": {"HSE06": [3.281], "r²SCAN+rVV10": [3.304], "rev-vdW-DF2": [3.304]}, "bonds_in_HSE06_Å": {"Mo–Se": [2.51]}, "band_gap_eV": {"HSE06": 1.98, "screened hybrid": 2.44, "r²SCAN+rVV10": 1.57, "rev-vdW-DF2": 1.49, "r²SCAN+rVV10 with spin–orbit coupling": 1.46, "G₀W₀ from r²SCAN, on HSE06's structure": 2.18}, "valence_band_from_the_vacuum_eV": {"HSE06": -5.72, "screened hybrid": -5.99, "r²SCAN+rVV10": -5.58, "rev-vdW-DF2": -5.53, "r²SCAN+rVV10 with spin–orbit coupling": -5.48}, "static_screening_length_in_r²SCAN+rVV10_Å": 49.5, "carriers_trapped_by_the_perfect_sheet": {"about": "In the same cells and methods, the sheet with no defect was searched for a pair of holes or of electrons that traps itself, from joined atoms and broken bonds, and in HSE06 for a single carrier, from a few distortions. A positive depth means that they are lower trapped than in the band, and a negative one that the state is metastable. No barrier to trapping was calculated, and none of this was checked against a measurement.", "states": [{"carriers": "an electron", "structure_in_HSE06": "No bond is made or broken. The largest moment is 0.53 μB, on Mo.", "transition": "(0/-1)", "below_the_conduction_band_eV": {"HSE06": -0.29, "screened hybrid": -0.07}}]}, "formation_energy_eV_per_formula_unit": {"HSE06": -2.31, "r²SCAN+rVV10": -2.05, "rev-vdW-DF2": -1.85}}, "formation_energy_when_neutral_eV": {"from hcp Co and bcc Mo": {"HSE06": 3.78, "r²SCAN+rVV10": 3.44, "rev-vdW-DF2": 3.2}, "on the two limits": "They are lower bounds, since a guest's own compounds with the host's elements may form first, which can raise them by several eV.", "Mo-rich, with Co from hcp Co": {"HSE06": 3.78, "r²SCAN+rVV10": 3.44, "rev-vdW-DF2": 3.2}, "Se-rich, with Co from hcp Co": {"HSE06": 1.47, "r²SCAN+rVV10": 1.4, "rev-vdW-DF2": 1.35}}, "charge_with_the_Fermi_level_at_mid_gap": {"HSE06": "0", "screened hybrid": "0", "r²SCAN+rVV10": "0", "rev-vdW-DF2": "0"}, "charges_stable_within_the_gap": {"HSE06": [1, 0, -1], "screened hybrid": [1, 0, -1, -2]}, "charge_transition_levels": [{"transition": "(+2/+1)", "caution": "Some of these results are doubtful; see the notes after them.", "from_the_vacuum_eV": {"HSE06": -6.23, "screened hybrid": -6.11, "r²SCAN+rVV10": -6.16, "rev-vdW-DF2": -6.08, "r²SCAN+rVV10 with spin–orbit coupling": -6.14}, "above_the_valence_band_eV": {"HSE06": -0.51, "screened hybrid": -0.13, "r²SCAN+rVV10": -0.58, "rev-vdW-DF2": -0.55, "r²SCAN+rVV10 with spin–orbit coupling": -0.66}, "below_the_conduction_band_eV": {"HSE06": 2.48, "screened hybrid": 2.56, "r²SCAN+rVV10": 2.15, "rev-vdW-DF2": 2.04, "r²SCAN+rVV10 with spin–orbit coupling": 2.13}, "notes_on_the_results": {"caution": ["At the charge +1, r²SCAN+rVV10 has another shape or spin than HSE06, and rev-vdW-DF2 starts from that."]}}, {"transition": "(+1/0)", "caution": "Some of these results are doubtful; see the notes after them.", "from_the_vacuum_eV": {"HSE06": -5.34, "screened hybrid": -5.16, "r²SCAN+rVV10": -5.28, "rev-vdW-DF2": -5.22, "r²SCAN+rVV10 with spin–orbit coupling": -5.28}, "above_the_valence_band_eV": {"HSE06": 0.38, "screened hybrid": 0.83, "r²SCAN+rVV10": 0.3, "rev-vdW-DF2": 0.32, "r²SCAN+rVV10 with spin–orbit coupling": 0.2}, "below_the_conduction_band_eV": {"HSE06": 1.59, "screened hybrid": 1.61, "r²SCAN+rVV10": 1.27, "rev-vdW-DF2": 1.18, "r²SCAN+rVV10 with spin–orbit coupling": 1.26}, "notes_on_the_results": {"caution": ["At the charge +1, r²SCAN+rVV10 has another shape or spin than HSE06, and rev-vdW-DF2 starts from that."]}}, {"transition": "(0/-1)", "from_the_vacuum_eV": {"HSE06": -4.59, "screened hybrid": -4.54, "r²SCAN+rVV10": -4.42, "rev-vdW-DF2": -4.3, "r²SCAN+rVV10 with spin–orbit coupling": -4.42}, "above_the_valence_band_eV": {"HSE06": 1.14, "screened hybrid": 1.45, "r²SCAN+rVV10": 1.16, "rev-vdW-DF2": 1.23, "r²SCAN+rVV10 with spin–orbit coupling": 1.06}, "below_the_conduction_band_eV": {"HSE06": 0.84, "screened hybrid": 0.99, "r²SCAN+rVV10": 0.41, "rev-vdW-DF2": 0.26, "r²SCAN+rVV10 with spin–orbit coupling": 0.4}}, {"transition": "(-1/-2)", "from_the_vacuum_eV": {"HSE06": -3.73, "screened hybrid": -3.73, "r²SCAN+rVV10": -3.64, "rev-vdW-DF2": -3.46, "r²SCAN+rVV10 with spin–orbit coupling": -3.64}, "above_the_valence_band_eV": {"HSE06": 1.99, "screened hybrid": 2.26, "r²SCAN+rVV10": 1.94, "rev-vdW-DF2": 2.08, "r²SCAN+rVV10 with spin–orbit coupling": 1.84}, "below_the_conduction_band_eV": {"HSE06": -0.02, "screened hybrid": 0.18, "r²SCAN+rVV10": -0.37, "rev-vdW-DF2": -0.58, "r²SCAN+rVV10 with spin–orbit coupling": -0.38}}], "agreement_of_the_methods": "HSE06, r²SCAN+rVV10 and rev-vdW-DF2 agree on the sign of the formation energy from the elements, and span 0.58 eV, or 15% of the largest. HSE06, screened hybrid, r²SCAN+rVV10 and rev-vdW-DF2 agree on its charge at mid-gap. From the vacuum, the 4 functionals' (+2/+1) levels span 0.15 eV, or 8% of HSE06's gap. From the vacuum, the 4 functionals' (+1/0) levels span 0.18 eV, or 9% of HSE06's gap. From the vacuum, the 4 functionals' (0/-1) levels span 0.29 eV, or 15% of HSE06's gap. From the vacuum, the 4 functionals' (-1/-2) levels span 0.27 eV, or 14% of HSE06's gap.", "states": [{"charge": 2, "method": "HSE06", "net_spin_μB": 1, "structure": "One Co lies 0.19 Å sideways from a site of Mo, with 6 Se at 2.37 (×2) and 2.44 (×4) Å and 4 Mo at 3.16 (×2) and 3.30 (×2) Å.", "largest_moments_μB": ["Co 1.19", "Mo 0.44", "Mo 0.44", "Mo -0.14", "Mo -0.14", "Mo -0.11", "Mo -0.11"], "Bader_charges_e": ["Co +0.44"], "one_electron_levels_in_the_gap_eV": {"HSE06": ["0.82: up, empty, 63% on Mo, 30% on Se, 7% on Co", "0.88: up, empty, 56% on Mo, 37% on Se, 7% on Co", "1.03: up, empty, 76% on Se, 17% on Co, 7% on Mo", "1.12: up, empty, 67% on Se, 25% on Co, 8% on Mo", "1.80: up, empty, 79% on Mo, 21% on Se", "0.76: down, empty, 57% on Mo, 29% on Se, 14% on Co", "1.01: down, empty, 66% on Mo, 29% on Se, 5% on Co", "1.56: down, empty, 40% on Co, 31% on Mo, 29% on Se"], "r²SCAN+rVV10 with spin–orbit coupling": ["0.37 (×2): empty", "0.52 (×2): empty", "0.59: empty", "0.74: empty", "0.84: empty", "0.92: empty", "0.99: empty", "1.29: empty"]}, "charge_correction_eV": 2.84, "nearest_atoms": ["Co 0.00 0.00 0.00", "Se -1.73 -0.77 1.54", "Se -1.73 -0.77 -1.54", "Se -0.20 1.89 1.54", "Se -0.20 1.89 -1.54", "Se 1.51 -0.87 1.60", "Se 1.51 -0.87 -1.61", "Mo 3.16 0.07 0.00", "Mo 1.52 -2.77 0.00", "Mo 1.49 2.95 0.00", "Mo -1.81 -2.77 0.00", "Mo -1.88 2.99 0.00", "Mo -3.53 0.13 0.00"]}, {"charge": 1, "method": "HSE06", "net_spin_μB": 0, "structure": "One Co lies 0.15 Å sideways from a site of Mo, with 6 Se at 2.40 (×4) and 2.45 (×2) Å and 3 Mo at 3.19, 3.21 and 3.35 Å.", "largest_moments_μB": ["Co 1.34", "Mo -0.53", "Mo 0.49", "Mo 0.38", "Mo -0.35", "Mo -0.34", "Mo -0.23"], "Bader_charges_e": ["Co +0.53"], "one_electron_levels_in_the_gap_eV": {"HSE06": ["0.08: up, filled, 65% on Mo, 31% on Se", "1.10: up, empty, 61% on Mo, 34% on Se, 5% on Co", "1.19: up, empty, 76% on Se, 17% on Co, 7% on Mo", "1.23: up, empty, 65% on Mo, 30% on Se, 5% on Co", "1.31: up, empty, 69% on Se, 23% on Co, 8% on Mo", "0.09: down, filled, 64% on Mo, 30% on Se, 7% on Co", "1.16: down, empty, 65% on Mo, 29% on Se, 7% on Co", "1.77: down, empty, 75% on Mo, 24% on Se", "1.95: down, empty, 50% on Mo, 27% on Se, 23% on Co"], "r²SCAN+rVV10 with spin–orbit coupling": ["0.07: filled", "0.16: filled", "0.66 (×2): empty", "0.78: empty", "0.85: empty", "0.88: empty", "1.06: empty", "1.12: empty", "1.32 (×2): empty"]}, "charge_correction_eV": 0.72, "nearest_atoms": ["Co 0.00 0.00 0.00", "Se 1.68 -0.95 1.52", "Se 1.68 -0.95 -1.52", "Se 0.16 1.81 1.57", "Se 0.16 1.81 -1.57", "Se -1.49 -1.02 1.59", "Se -1.49 -1.02 -1.59", "Mo -3.19 -0.06 0.00", "Mo -1.51 2.83 0.00", "Mo -1.54 -2.98 0.00", "Mo 3.50 -0.03 0.00", "Mo 1.81 -2.97 0.00", "Mo 1.84 2.86 0.00"], "next_states_found": [{"higher_by_eV": {"HSE06": 0.0}, "net_spin_μB": 2, "structure": "One Co lies 0.16 Å sideways from a site of Mo, with 6 Se at 2.40 (×4) and 2.46 (×2) Å and 2 Mo at 3.18 Å."}, {"higher_by_eV": {"HSE06": 0.08}, "net_spin_μB": 2, "structure": "One Co lies 0.17 Å sideways from a site of Mo, with 6 Se at 2.42 (×4) and 2.61 (×2) Å and 4 Mo at 3.20 (×2), 3.26 and 3.35 Å. Its moments are opposed (a broken-symmetry state), so this isn't a true gap between multiplets."}]}, {"charge": 0, "method": "HSE06", "net_spin_μB": 3, "structure": "One Co lies 0.14 Å sideways from a site of Mo, with 6 Se at 2.51 (×2), 2.54 (×2) and 2.56 (×2) Å and 4 Mo at 3.19, 3.23, 3.29 and 3.36 Å.", "largest_moments_μB": ["Co 2.36", "Mo 0.40", "Mo -0.36", "Mo 0.36", "Mo -0.34", "Mo -0.16", "Se 0.13"], "Bader_charges_e": ["Co +0.76"], "one_electron_levels_in_the_gap_eV": {"HSE06": ["0.23: up, filled, 62% on Mo, 34% on Se", "0.27: up, filled, 79% on Se, 11% on Co, 9% on Mo", "0.32: up, filled, 82% on Se, 9% on Co, 9% on Mo", "1.16: up, empty, 59% on Mo, 37% on Se, 5% on Co", "1.26: up, empty, 65% on Mo, 30% on Se", "0.07: down, filled, 68% on Mo, 26% on Se, 6% on Co", "1.36: down, empty, 55% on Mo, 28% on Se, 17% on Co", "1.40: down, empty, 55% on Mo, 34% on Se, 12% on Co"], "r²SCAN+rVV10 with spin–orbit coupling": ["0.21: filled", "0.38: filled", "0.43: filled", "0.88: empty", "1.01 (×2): empty", "1.10: empty", "1.13: empty"]}, "nearest_atoms": ["Co 0.00 0.00 0.00", "Se 1.67 -1.07 1.62", "Se 1.67 -1.07 -1.62", "Se 0.07 1.88 1.66", "Se 0.07 1.88 -1.66", "Se -1.60 -1.10 1.64", "Se -1.60 -1.10 -1.64", "Mo -1.53 2.80 0.00", "Mo -3.23 -0.18 0.00", "Mo 3.36 -0.12 0.00", "Mo 1.73 2.79 0.00", "Mo 1.72 -3.00 0.00", "Mo -1.60 -3.03 0.00"], "next_states_found": [{"higher_by_eV": {"HSE06": 0.06}, "net_spin_μB": 3, "structure": "One Co lies 0.08 Å sideways from a site of Mo, with 6 Se at 2.38 (×2), 2.42 (×2) and 2.44 (×2) Å and 3 Mo at 3.25, 3.28 and 3.33 Å."}, {"higher_by_eV": {"HSE06": 0.06}, "net_spin_μB": 1, "structure": "One Co lies 0.06 Å sideways from a site of Mo, with 6 Se at 2.43 (×2), 2.45 (×2) and 2.58 (×2) Å and 3 Mo at 3.26 and 3.31 (×2) Å. Its moments are opposed (a broken-symmetry state), so this isn't a true gap between multiplets."}]}, {"charge": -1, "method": "HSE06", "net_spin_μB": 4, "structure": "One Co lies on a site of Mo, with 6 Se at 2.54 (×4) and 2.56 (×2) Å and 3 Mo at 3.29 (×2) and 3.36 Å.", "largest_moments_μB": ["Co 2.45", "Mo 0.36", "Mo -0.36", "Mo 0.35", "Mo -0.35", "Mo 0.35", "Mo 0.34"], "Bader_charges_e": ["Co +0.80"], "one_electron_levels_in_the_gap_eV": {"HSE06": ["0.46 (×2): up, filled, 57% on Se, 35% on Mo, 8% on Co", "0.49 (×2): up, filled, 60% on Se, 32% on Mo, 8% on Co", "1.37: up, empty, 64% on Mo, 32% on Se", "0.20: down, filled, 61% on Mo, 29% on Se, 10% on Co", "1.62 (×2): down, empty, 60% on Mo, 29% on Se, 12% on Co"], "r²SCAN+rVV10 with spin–orbit coupling": ["0.10: filled", "0.43: filled", "0.50: filled", "0.55: filled", "0.58: filled", "1.10: empty", "1.14: empty", "1.32: empty"]}, "charge_correction_eV": 0.75, "nearest_atoms": ["Co 0.00 0.00 0.00", "Se 1.70 -0.98 -1.63", "Se 1.70 -0.98 1.64", "Se -1.64 -1.02 1.64", "Se -1.64 -1.02 -1.64", "Se 0.06 1.93 1.64", "Se 0.06 1.93 -1.64", "Mo -3.28 -0.06 0.00", "Mo -1.59 2.88 0.00", "Mo 1.72 -2.90 0.00", "Mo 3.37 -0.04 0.00", "Mo -1.66 -2.92 0.00", "Mo 1.70 2.90 0.00"], "next_states_found": [{"higher_by_eV": {"HSE06": 0.06}, "net_spin_μB": 4, "structure": "One Co lies 0.13 Å sideways from a site of Mo, with 6 Se at 2.40 (×4) and 2.63 (×2) Å and 4 Mo at 3.24 (×2) and 3.33 (×2) Å."}, {"higher_by_eV": {"HSE06": 0.16}, "net_spin_μB": 2, "structure": "One Co lies 0.13 Å sideways from a site of Mo, with 6 Se at 2.40 (×2), 2.42 (×2) and 2.64 (×2) Å and 4 Mo at 3.23, 3.25, 3.32 and 3.35 Å. Its moments are opposed (a broken-symmetry state), so this isn't a true gap between multiplets."}]}, {"charge": -2, "method": "HSE06", "net_spin_μB": 5, "structure": "One Co lies on a site of Mo, with 6 Se at 2.53 (×4) and 2.55 (×2) Å and 4 Mo at 3.33 Å.", "largest_moments_μB": ["Co 2.52", "Mo 0.46", "Mo 0.46", "Mo 0.21", "Se 0.16", "Se 0.16", "Mo 0.15"], "Bader_charges_e": ["Co +0.82"], "one_electron_levels_in_the_gap_eV": {"HSE06": ["0.61 (×3): up, filled, 67% on Se, 24% on Mo, 9% on Co", "0.65: up, filled, 65% on Mo, 30% on Se, 5% on Co", "0.69: up, filled, 58% on Mo, 38% on Se", "0.52: down, filled, 60% on Mo, 28% on Se, 12% on Co", "1.74: down, empty, 65% on Mo, 24% on Se, 11% on Co", "1.86: down, empty, 52% on Mo, 37% on Se, 12% on Co"], "r²SCAN+rVV10 with spin–orbit coupling": ["0.12: filled", "0.26: filled", "0.65 (×2): filled", "0.70 (×3): filled", "1.37: empty"]}, "charge_correction_eV": 2.96, "nearest_atoms": ["Co 0.00 0.00 0.00", "Se -1.67 -0.96 1.63", "Se -1.67 -0.96 -1.63", "Se 1.67 -0.96 1.63", "Se 1.67 -0.96 -1.63", "Se 0.00 1.96 1.64", "Se 0.00 1.96 -1.64", "Mo -1.64 -2.89 0.00", "Mo 1.65 -2.90 0.00", "Mo -3.33 -0.05 0.00", "Mo 3.34 -0.05 0.00", "Mo -1.64 2.94 0.00", "Mo 1.65 2.94 0.00"], "next_states_found": [{"higher_by_eV": {"HSE06": 0.14}, "net_spin_μB": 3, "structure": "One Co lies 0.09 Å sideways from a site of Mo, with 6 Se at 2.48 (×2) and 2.58 (×4) Å and 4 Mo at 3.26 (×2) and 3.36 (×2) Å. Its moments are opposed (a broken-symmetry state), so this isn't a true gap between multiplets."}, {"higher_by_eV": {"HSE06": 0.45}, "net_spin_μB": 1, "structure": "One Co lies 0.27 Å along the normal and 0.59 Å sideways from a site of Mo, with 5 Se at 2.31 (×2), 2.33 (×2) and 2.45 Å and 3 Mo at 2.83, 2.88 and 3.36 Å. From it, that site's other neighbours are 1 Se at 3.49 Å. Its moments are opposed (a broken-symmetry state), so this isn't a true gap between multiplets."}]}], "lowest_neutral_shapes_of_the_search": [{"method": "r²SCAN+rVV10, roughly, in the small cell", "above_the_lowest_eV": 0.0, "net_spin_μB": 3, "structure": "One Co lies on a site of Mo, with 6 Se at 2.41 Å and 2 Mo at 3.36 Å."}, {"method": "r²SCAN+rVV10, roughly, in the small cell", "above_the_lowest_eV": 0.05, "net_spin_μB": 3, "structure": "One Co lies 0.05 Å along the normal and 0.27 Å sideways from a site of Mo, with 6 Se at 2.37 (×2), 2.39 (×2), 2.53 and 2.75 Å and 2 Mo at 3.10 Å."}, {"method": "r²SCAN+rVV10, roughly, in the small cell", "above_the_lowest_eV": 0.07, "net_spin_μB": 1, "structure": "One Co lies 0.25 Å sideways from a site of Mo, with 6 Se at 2.35 (×2), 2.40 (×2) and 2.44 (×2) Å and 3 Mo at 3.10, 3.21 and 3.25 Å."}, {"method": "r²SCAN+rVV10, roughly, in the small cell", "above_the_lowest_eV": 0.25, "net_spin_μB": 1, "structure": "One Co lies 0.27 Å along the normal and 0.48 Å sideways from a site of Mo, with 5 Se at 2.29, 2.33 (×2), 2.39 and 2.43 Å and 3 Mo at 2.92, 3.00 and 3.22 Å. From it, that site's other neighbours are 1 Se at 3.45 Å."}], "run_times": ["r²SCAN+rVV10 single point in our DFT code (48 atoms): 16 s on 4 vCPUs (AMD EPYC).", "r²SCAN+rVV10 rough relaxations of the search, up to eight in turn, in our DFT code, 21 runs (48 atoms): 76 to 2,627 s each on 4 vCPUs (AMD EPYC, Intel Xeon).", "relaxations with a learned potential, and not DFT (48 atoms): 12 s on one shared H100.", "relaxations with the learned potential PET-MAD, and not DFT (48 atoms): 93 s on 16 vCPUs (AMD EPYC).", "r²SCAN+rVV10 single point in our DFT code, 7 runs (108 atoms): 47 to 497 s each on 16 vCPUs (AMD EPYC, Intel Xeon).", "r²SCAN+rVV10 relaxation in our DFT code, 21 runs (108 atoms): 118 to 744 s each on 16 vCPUs (AMD EPYC, AMD EPYC 9755, Intel Xeon).", "HSE06 single point in our DFT code (108 atoms): 18 s on one H200.", "HSE06 relaxation in our DFT code (108 atoms): 784 s on 16 vCPUs (AMD EPYC).", "HSE06 relaxation in our DFT code, 17 runs (108 atoms): 12 to 87 s each on one H200.", "HSE06 relaxation in our DFT code, 5 runs (108 atoms): 14 to 31 s each on one H100.", "HSE06 search for a lower electronic state in our DFT code, 3 runs (108 atoms): 62 to 105 s each on one H100.", "r²SCAN+rVV10 search for a lower electronic state in our DFT code, 7 runs (108 atoms): 390 to 1,423 s each on 16 vCPUs (AMD EPYC, Intel Xeon).", "screened hybrid single point in our DFT code (108 atoms): 43 s on one H200.", "screened hybrid single point with a search for a lower electronic state in our DFT code, 4 runs (108 atoms): 181 to 217 s each on one H100.", "rev-vdW-DF2 single point in our DFT code (108 atoms): 30 s on 16 vCPUs (AMD EPYC).", "rev-vdW-DF2 relaxation with a search for a lower electronic state in our DFT code, 5 runs (108 atoms): 186 to 336 s each on 16 vCPUs (AMD EPYC).", "r²SCAN+rVV10 spin–orbit single point in our DFT code (108 atoms): 20 s on one H200.", "r²SCAN+rVV10 spin–orbit single point with a search for a lower electronic state in our DFT code, 2 runs (108 atoms): 65 s each on one H100.", "HSE06 search for a lower electronic state in our DFT code, 4 runs (108 atoms): 62 to 120 s each on one H200.", "r²SCAN+rVV10 spin–orbit single point with a search for a lower electronic state in our DFT code, 3 runs (108 atoms): 45 to 60 s each on one H200.", "screened hybrid single point with a search for a lower electronic state in our DFT code (108 atoms): 169 s on one H200."]}